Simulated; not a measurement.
{"formula": "Zr6Zn23", "space_group": "Fm-3m", "property": "electric field gradients and quadrupole couplings", "method": {"name": "r²SCAN", "program": "dft", "known_error": "In our tests on 74 crystals, 83 quadrupole couplings of various elements lay typically 10% from the measured ones, and within 25% four times in five, though small ones can be far off."}, "notes": ["The gradients are for atoms at rest. Vzz is the tensor's principal value of largest size. A coupling is the size of eQVzz/h, for the isotope's tabulated quadrupole moment Q (Stone, IAEA, INDC(NDS)-0833, 2021). A site's number counts its element's sites in the structure's order."], "caution": "Some of these results are doubtful; see the notes after them.", "values": {"sites": {"Zr": {"Vzz_1e21_V_per_m2": 3.83, "asymmetry": 0.0, "isotope": "91Zr", "quadrupole_coupling_size_MHz": 16.3, "highest_NQR_line_MHz": 4.88}, "Zn1": {"Vzz_1e21_V_per_m2": 0.0}, "Zn2": {"Vzz_1e21_V_per_m2": -3.54, "asymmetry": 0.94, "Vzz_axis": "along ⟨110⟩", "isotope": "67Zn", "quadrupole_coupling_size_MHz": 10.4, "highest_NQR_line_MHz": 2.79}, "Zn3": {"Vzz_1e21_V_per_m2": 0.12, "asymmetry": 0.0, "Vzz_axis": "along ⟨111⟩ (towards a neighbouring Zn)", "isotope": "67Zn", "quadrupole_coupling_size_MHz": 0.357, "highest_NQR_line_MHz": 0.107}, "Zn4": {"Vzz_1e21_V_per_m2": -0.03}}}, "structure": {"cell": {"a": 12.167}, "sites": [["Zr", "24e", 0.3089, 0, 0], ["Zn", "4a", 0, 0, 0], ["Zn", "24d", 0, 0.25, 0.25], ["Zn", "32f", 0.1211, 0.1211, 0.1211], ["Zn", "32f", 0.3316, 0.3316, 0.3316]], "relaxed_in": "r²SCAN", "starting_structure": "a calculated one from the Alexandria database"}, "ground_state": {"method": "r²SCAN", "program": "dft", "energy_above_hull_meV_per_atom": 15, "magnetic_order": "none"}, "notes_on_the_results": {"notes": ["At Zn3, a coarser mesh of k-points changes the gradient by 13%.", "At Zn4, a coarser mesh of k-points changes the gradient by 58%.", "At Zr, a coarser mesh of k-points may change the gradient by up to a quarter, or by 0.04 × 10²¹ V/m² where it is small.", "At Zn4 the asymmetry comes out as 0.00, with Vzz along ⟨111⟩, and 67Zn's coupling and highest NQR line as 0.076 and 0.023 MHz. Only Vzz is given as a value, and it shows only that the gradient is near zero, since in a metal so small a one may be mostly the k-mesh's noise.", "Where the asymmetry is near 1, Vzz's sign and axis say little."]}, "run_times": {"this_property": ["r²SCAN single point with electric field gradients (29 atoms, 6×6×6 k-mesh): 26 s on 16 vCPUs (Intel Xeon).", "r²SCAN single point with electric field gradients (29 atoms, 5×5×5 k-mesh): 54 s on 4 vCPUs (Intel Xeon).", "Together these used 11 vCPU-minutes."]}}